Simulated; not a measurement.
{"formula": "BaCaSn", "space_group": "P-62m", "property": "orbital make-up of the electronic states", "method": {"name": "r²SCAN, with Löwdin's projections of the states", "program": "our DFT code", "known_error": "In our tests on 61 crystals, our DFT code and VASP agreed within 0.05 eV on a centre and 1 point on a share nine times in ten, but another choice of orbitals often changes a share by 10 to 60% of itself, and typically moves a centre by 0.1 eV, or by 0.3 for an early metal's d and 0.7 for a metal's p."}, "notes": ["Our DFT code projects the states on free atoms' orbitals, made orthogonal by Löwdin's method, and our own script averages over energy, so counts and shares are approximate.", "A shell's centre is the mean energy of the middle 80% of its filled states, over all its element's atoms, and its marks are the means around their 10% and 90% points. Its count includes its share of the bonds, so a formally empty shell has one too.", "Energies are from the Fermi level, and states are counted down to −17 eV. A shell may have gaps between its marks, so its centre is a mean and needn't be a level. Weight in a distant band can pull a mark far out, and the centre too.", "Densities of states are of both spins, and are converged to about 5%, except beside narrow peaks and in dips. Those at the Fermi level are averaged over about 0.1 eV, so beside a steep edge they take in its tail.", "The rest of the states lies in shells that aren't named, such as most elements' outer s, or in no orbital, as between the atoms. Most metals' empty p shells aren't projected on, so their neighbours' counts and shares take in part of that weight.", "The empty d shells of Ba and Ca are projected on for the shares, and not for the counts.", "The d shells of Ba and Ca are wide enough to take in part of the neighbours' states, so their weight at the Fermi level can be too high.", "These states are calculated without spin–orbit coupling, which would split Ba 5p and Sn 5p."], "caution": "The crystal's structure or ground state is in some doubt; see the notes after the results.", "structure": {"cell": {"a": 8.667, "c": 5.294}, "sites": [["Ba", "3f", 0.4225, 0, 0], ["Ca", "3g", 0.7453, 0, 0.5], ["Sn", "1a", 0, 0, 0], ["Sn", "2d", "1/3", "2/3", 0.5]], "relaxed_in": "r²SCAN", "starting_structure": "a calculated one from the Open Quantum Materials Database"}, "values": {"filled_shells": {"Ba 5p": {"electrons_per_atom": 6.0, "centre_eV": -14.19, "lower_mark_eV": -14.3, "upper_mark_eV": -14.0}, "Sn 5s": {"electrons_per_atom": 1.7, "centre_eV": -6.74, "lower_mark_eV": -7.3, "upper_mark_eV": -5.9}, "Sn 5p": {"electrons_per_atom": 4.5, "centre_eV": -1.32, "lower_mark_eV": -2.4, "upper_mark_eV": -0.6}}, "states_at_the_fermi_level_per_eV_per_atom": 0.013, "mean_states_per_eV_per_atom_in_ranges_from_the_fermi_level": {"−1.5 to 0 eV": 0.81, "−0.3 to 0 eV": 0.03, "0 to 0.3 eV": 0.021, "0 to 1.5 eV": 0.95}, "shares_at_the_fermi_level_percent": {"Sn 5p": 43, "Ba 5d": 25, "Ca 3d": 20, "the rest": 12}, "states_at_the_fermi_level_per_eV_per_atom_of_its_element": {"Ba 5d": 0.01, "Ca 3d": 0.008, "Sn 5s": 0.0, "Sn 5p": 0.017}}, "ground_state": {"method": "r²SCAN", "program": "our DFT code", "energy_above_hull_meV_per_atom": 46, "magnetic_order": "none"}, "notes_on_the_results": {"notes": ["Within 1.5 eV of the Fermi level the density of states, per eV and atom and averaged over about 0.1 eV, is highest (2.02) at +0.70 eV. It stays above half of that from +0.53 to +0.88 eV. Within 1.5 eV of the Fermi level it is lowest (0.010) at +0.05 eV.", "The remaining notes are on the crystal's structure and ground state.", "The crystal lies 46 meV per atom above another structure of this formula, one from the Materials Project in space group Pnma.", "The ground state's bands, in r²SCAN, touch or overlap only slightly, and that functional can close a real gap."]}, "run_times": {"this_property": ["Our DFT code, r²SCAN single point with density of states, 2 runs (9 atoms, 96 k-points, 1,053-point k-mesh for the density of states): 29 to 41 s each on 16 vCPUs.", "Of these, the runs added for the analysis of the shells (methods run: r²SCAN) used 11 vCPU-minutes.", "Of these, the runs added for the analysis of the Fermi level (methods run: r²SCAN) used 7.7 vCPU-minutes.", "A calculation may also rest on runs that weren't added for it."]}}